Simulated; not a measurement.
{"formula": "C9H11Br2NO2", "space_group": "P-1", "property": "electric field gradients and quadrupole couplings", "method": {"name": "r²SCAN+rVV10", "program": "dft", "known_error": "In our tests on 74 crystals, 83 quadrupole couplings of various elements lay typically 10% from the measured ones, and within 25% four times in five, though small ones can be far off."}, "notes": ["The gradients are for atoms at rest. Vzz is the tensor's principal value of largest size. A coupling is the size of eQVzz/h, for the isotope's tabulated quadrupole moment Q (Stone, IAEA, INDC(NDS)-0833, 2021). A site's number counts its element's sites in the structure's order.", "Our tests had no ²H, and no ¹⁴N in a molecule. Where water or a CH₃, NH₃ or NH₄ group turns, a measured coupling is an average, and can be far smaller.", "The remaining notes are on the crystal's structure and ground state.", "In a crystal of molecules, the gap in r²SCAN+rVV10 was typically 35 to 45% narrower than by G₀W₀ in our tests."], "caution": "Some of these results are doubtful; see the notes after them.", "values": {"sites": {"C1": {"Vzz_1e21_V_per_m2": -4.05, "asymmetry": 0.72}, "C2": {"Vzz_1e21_V_per_m2": -0.57, "asymmetry": 0.81}, "C3": {"Vzz_1e21_V_per_m2": -1.76, "asymmetry": 0.95}, "C4": {"Vzz_1e21_V_per_m2": 5.18, "asymmetry": 0.11}, "C5": {"Vzz_1e21_V_per_m2": 2.76, "asymmetry": 0.47}, "C6": {"Vzz_1e21_V_per_m2": 1.27, "asymmetry": 0.89}, "C7": {"Vzz_1e21_V_per_m2": 2.96, "asymmetry": 0.45}, "C8": {"Vzz_1e21_V_per_m2": 0.94, "asymmetry": 0.66}, "C9": {"Vzz_1e21_V_per_m2": 0.93, "asymmetry": 0.84}, "H1": {"Vzz_1e21_V_per_m2": 2.73, "asymmetry": 0.02, "isotope": "2H", "quadrupole_coupling_size_MHz": 0.189, "highest_NQR_line_MHz": 0.142}, "H2": {"Vzz_1e21_V_per_m2": 2.72, "asymmetry": 0.02, "isotope": "2H", "quadrupole_coupling_size_MHz": 0.188, "highest_NQR_line_MHz": 0.142}, "H3": {"Vzz_1e21_V_per_m2": 2.63, "asymmetry": 0.03, "isotope": "2H", "quadrupole_coupling_size_MHz": 0.182, "highest_NQR_line_MHz": 0.138}, "H4": {"Vzz_1e21_V_per_m2": 2.8, "asymmetry": 0.17, "isotope": "2H", "quadrupole_coupling_size_MHz": 0.194, "highest_NQR_line_MHz": 0.154}, "H5": {"Vzz_1e21_V_per_m2": 2.66, "asymmetry": 0.02, "isotope": "2H", "quadrupole_coupling_size_MHz": 0.184, "highest_NQR_line_MHz": 0.138}, "H6": {"Vzz_1e21_V_per_m2": 2.76, "asymmetry": 0.01, "isotope": "2H", "quadrupole_coupling_size_MHz": 0.191, "highest_NQR_line_MHz": 0.144}, "H7": {"Vzz_1e21_V_per_m2": 2.83, "asymmetry": 0.0, "isotope": "2H", "quadrupole_coupling_size_MHz": 0.196, "highest_NQR_line_MHz": 0.147}, "H8": {"Vzz_1e21_V_per_m2": 2.73, "asymmetry": 0.02, "isotope": "2H", "quadrupole_coupling_size_MHz": 0.189, "highest_NQR_line_MHz": 0.142}, "H9": {"Vzz_1e21_V_per_m2": 2.75, "asymmetry": 0.01, "isotope": "2H", "quadrupole_coupling_size_MHz": 0.19, "highest_NQR_line_MHz": 0.143}, "H10": {"Vzz_1e21_V_per_m2": 2.68, "asymmetry": 0.02, "isotope": "2H", "quadrupole_coupling_size_MHz": 0.185, "highest_NQR_line_MHz": 0.14}, "H11": {"Vzz_1e21_V_per_m2": 2.74, "asymmetry": 0.02, "isotope": "2H", "quadrupole_coupling_size_MHz": 0.189, "highest_NQR_line_MHz": 0.143}, "O1": {"Vzz_1e21_V_per_m2": 16.9, "asymmetry": 0.79, "isotope": "17O", "quadrupole_coupling_size_MHz": 10.4, "highest_NQR_line_MHz": 2.86}, "O2": {"Vzz_1e21_V_per_m2": -17.2, "asymmetry": 0.4, "isotope": "17O", "quadrupole_coupling_size_MHz": 10.7, "highest_NQR_line_MHz": 3.11}, "N": {"Vzz_1e21_V_per_m2": -9.7, "asymmetry": 0.03, "isotope": "14N", "quadrupole_coupling_size_MHz": 4.79, "highest_NQR_line_MHz": 3.63}, "Br1": {"Vzz_1e21_V_per_m2": 74.2, "asymmetry": 0.03, "Vzz_axis": "towards a neighbouring C", "isotope": "79Br", "quadrupole_coupling_size_MHz": 554, "highest_NQR_line_MHz": 277}, "Br2": {"Vzz_1e21_V_per_m2": 79.8, "asymmetry": 0.03, "Vzz_axis": "towards a neighbouring C", "isotope": "79Br", "quadrupole_coupling_size_MHz": 595, "highest_NQR_line_MHz": 298}}}, "structure": {"cell": {"a": 6.419, "b": 8.151, "c": 10.263, "alpha": 100.39, "beta": 96.89, "gamma": 112.48}, "sites": [["C", "2i", -0.0025, 0.2586, 0.2666], ["C", "2i", 0.0373, 0.1708, 0.6833], ["C", "2i", 0.0642, 0.0986, 0.2151], ["C", "2i", 0.1405, 0.0209, 0.3338], ["C", "2i", 0.1794, 0.2245, 0.8266], ["C", "2i", 0.2331, 0.8344, 0.6974], ["C", "2i", 0.3509, 0.0067, 0.8144], ["C", "2i", 0.4376, 0.3276, 0.8427], ["C", "2i", 0.5118, 0.1796, 0.7791], ["H", "2i", 0.0437, 0.7382, 0.338], ["H", "2i", 0.1092, 0.2946, 0.8975], ["H", "2i", 0.1441, 0.1651, 0.6081], ["H", "2i", 0.1851, 0.0987, 0.0452], ["H", "2i", 0.2064, 0.8708, 0.6009], ["H", "2i", 0.3303, 0.7506, 0.6874], ["H", "2i", 0.3082, 0.7867, 0.1796], ["H", "2i", 0.4397, 0.9762, 0.8978], ["H", "2i", 0.4834, 0.4439, 0.7967], ["H", "2i", 0.4912, 0.1609, 0.6695], ["H", "2i", 0.5165, 0.3789, 0.9506], ["O", "2i", 0.2424, 0.1358, 0.1454], ["O", "2i", 0.316, 0.1011, 0.4185], ["N", "2i", 0.1566, 0.0485, 0.861], ["Br", "2i", 0.0538, 0.6336, 0.887], ["Br", "2i", 0.2303, 0.4552, 0.4102]], "relaxed_in": "r²SCAN+rVV10", "starting_structure": "a measured one from the Crystallography Open Database"}, "ground_state": {"method": "r²SCAN+rVV10", "program": "dft", "energy_above_hull_meV_per_atom": 268, "magnetic_order": "none"}, "notes_on_the_results": {"notes": ["By Löwdin's projections, Br1's p orbital along the axis of Vzz holds 1.23 electrons, and the two across it 1.95 each on average; Br2's p orbital along the axis of Vzz holds 1.18 electrons, and the two across it 1.95 each on average. These counts move charge from anions to cations, so they compare only between sites with like neighbours, and to about 0.03 electron. In our tests such counts followed large changes of a gradient, but not always those of about 10%.", "Where the asymmetry is near 1, Vzz's sign and axis say little."]}, "run_times": {"this_property": ["r²SCAN+rVV10 single point with electric field gradients (50 atoms, 96 k-points): 25 s on 16 vCPUs (AMD EPYC).", "r²SCAN+rVV10 single point (50 atoms, 96 k-points): 34 s on 16 vCPUs (AMD EPYC).", "Together these used 16 vCPU-minutes."]}}